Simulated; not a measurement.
{"formula": "Ca2Rh2GeSi", "space_group": "P4mm", "property": "Bader charges", "method": {"name": "r²SCAN, with Bader's analysis of the density", "program": "our DFT code", "known_error": "In our tests on over 100 crystals, our DFT code's and VASP's mean charges of an element differed by 0.01 e in the median, and by about 0.3 e at most, in perchlorates, where our DFT code's match a calculation with all the electrons."}, "notes": ["A Bader charge is not an oxidation state: in a salt it's usually smaller, and in an alloy it also counts how the atoms share the space.", "Our own script averages the atoms' charges, and gives any maximum of the density on a bond between two like atoms of a non-metal or metalloid to those atoms.", "Electrons between the atoms, as in an electride, count as an atom's unless the density has a maximum there."], "structure": {"cell": {"a": 4.146, "c": 6.937}, "sites": [["Ca", "1a", 0, 0, 0], ["Ca", "1b", 0.5, 0.5, 0.3456], ["Rh", "2c", 0.5, 0, 0.6788], ["Ge", "1a", 0, 0, 0.4734], ["Si", "1b", 0.5, 0.5, 0.8546]], "relaxed_in": "r²SCAN", "starting_structure": "a calculated one from the Open Quantum Materials Database"}, "values": {"mean_charges_e": {"Ca": 1.33, "Rh": -0.88, "Ge": -0.68, "Si": -0.21}, "mean_basin_volumes_Å3": {"Ca": 15.0, "Rh": 19.5, "Ge": 26.5, "Si": 23.7}}, "ground_state": {"method": "r²SCAN", "program": "our DFT code", "energy_above_hull_meV_per_atom": 48, "magnetic_order": "none"}, "run_times": {"this_property": ["Our DFT code, r²SCAN single point with Bader charges (6 atoms, 720 k-points): 29 s on 4 vCPUs (AMD EPYC)."]}}